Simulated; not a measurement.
{"formula": "Na3Li2RuO6", "space_group": "C2/m", "property": "orbital make-up of the electronic states", "method": {"name": "r²SCAN, with Löwdin's projections of the states", "program": "our DFT code", "known_error": "In our tests on 61 crystals, our DFT code and VASP agreed within 0.05 eV on a centre and 1 point on a share nine times in ten, but another choice of orbitals often changes a share by 10 to 60% of itself, and typically moves a centre by 0.1 eV, or by 0.3 for an early metal's d and 0.7 for a metal's p."}, "notes": ["Our DFT code projects the states on free atoms' orbitals, made orthogonal by Löwdin's method, and our own script averages over energy, so counts and shares are approximate.", "A shell's centre is the mean energy of the middle 80% of its filled states, over all its element's atoms, and its marks are the means around their 10% and 90% points. Its count includes its share of the bonds, so a formally empty shell has one too.", "What a shell has below the lowest energy that is counted, as in the 2s bands of N, O and F, is left out, so its count can be short.", "Energies are from the Fermi level, and states are counted down to −12 eV. A shell may have gaps between its marks, so its centre is a mean and needn't be a level. Weight in a distant band can pull a mark far out, and the centre too.", "Densities of states are of both spins, and are converged to about 5%, except beside narrow peaks and in dips. Those at the Fermi level are averaged over about 0.1 eV, so beside a steep edge they take in its tail.", "The rest of the states lies in shells that aren't named, such as most elements' outer s, or in no orbital, as between the atoms. Most metals' empty p shells aren't projected on, so their neighbours' counts and shares take in part of that weight.", "The remaining notes are on the crystal's structure and ground state.", "Without a U, r²SCAN can turn an insulating oxide or halide with moments into a metal.", "r²SCAN can give a metal moments that are too large, or that the real one lacks, and can choose the wrong order."], "caution": "The crystal's structure or ground state is in some doubt; see the notes after the results.", "values": {"filled_shells": {"Ru 4d": {"electrons_per_atom": 5.3, "centre_eV": -5.56, "lower_mark_eV": -6.1, "upper_mark_eV": -2.6}, "O 2p": {"electrons_per_atom": 5.0, "centre_eV": -2.53, "lower_mark_eV": -5.5, "upper_mark_eV": -1.1}}, "states_at_the_fermi_level_per_eV_per_atom": 0.31, "mean_states_per_eV_per_atom_in_ranges_from_the_fermi_level": {"−1.5 to 0 eV": 0.46, "−0.3 to 0 eV": 0.26, "0 to 0.3 eV": 0.42, "0 to 1.5 eV": 0.28}, "shares_at_the_fermi_level_percent": {"O 2p": 57, "Ru 4d": 38, "the rest": 5}, "states_at_the_fermi_level_per_eV_per_atom_of_its_element": {"Ru 4d": 1.4, "O 2p": 0.35}}, "structure": {"cell": {"a": 5.216, "b": 9.043, "c": 5.484, "beta": 108.36}, "sites": [["Na", "2a", 0, 0, 0], ["Na", "4g", 0, 0.3224, 0], ["Li", "4h", 0, 0.1693, 0.5], ["Ru", "2d", 0, 0.5, 0.5], ["O", "4i", 0.2727, 0, 0.7058], ["O", "8j", 0.2197, 0.349, 0.7057]], "relaxed_in": "r²SCAN", "starting_structure": "a calculated one from the Alexandria database"}, "ground_state": {"method": "r²SCAN", "program": "our DFT code", "energy_above_hull_meV_per_atom": 25, "magnetic_order": "ferromagnetic"}, "notes_on_the_results": {"notes": ["Within 1.5 eV of the Fermi level the density of states, per eV and atom and averaged over about 0.1 eV, is highest (1.35) at −1.15 eV. It stays above half of that from −1.33 to −0.93 eV. Within 1.5 eV of the Fermi level it is lowest (0.000) at the upper end of that range.", "The remaining notes are on the crystal's structure and ground state.", "The ground state's Fermi level lies about 0.5 eV above a gap of about 0.3 eV, with 1 electron between them for every 12 atoms.", "The ground state leaves out spin–orbit coupling, which is strong on Ru, and can change or remove the moments, and with them the order and any gap."]}, "run_times": {"this_property": ["Our DFT code, r²SCAN single point with density of states (12 atoms, 448 k-points, 2,925-point k-mesh for the density of states, spin-polarised): 2.5 min on 16 vCPUs (Intel Xeon)."]}}